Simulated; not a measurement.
{"property": "adsorption energy", "adsorbate": "aniline", "adsorbate_name": "aniline", "adsorbate_formula": "C6H7N", "surface": "bare bixbyite Y₂O₃(111)", "series": ["Adsorption of aniline on bare oxides, changing the oxide", "Adsorption of aniline on bixbyite Y₂O₃(111), changing how the surface is ended"], "definition": "The energy of the slab with one adsorbate, less those of the relaxed clean slab and the free adsorbate, so that a negative one means binding. It has no zero-point, thermal or spin–orbit term.", "method": "Plane-wave PAW DFT, with a dipole correction and Gaussian smearing of 0.01 eV, extrapolated to none. r²SCAN+rVV10 relaxed the slabs at a cutoff of 570 eV with the Γ point. rev-vdW-DF2, RPBE-D3, HSE06-D3 and ωB97M-V are self-consistent single points on those structures, at 510 eV (570 for ωB97M-V). D3 is the dftd3 library's, with zero damping for RPBE and Becke–Johnson damping for HSE06. The free adsorbate is in a box, at Γ, relaxed from a conformer that the learned potential OrbMol chose. The DFT code's cutoffs are the middle of a smooth edge, and its single points have its search for lower electronic states. The slab's runs have no spin, and that with the adsorbate was tested for a magnetic state.", "slab": "The slab was cut from the bulk crystal, with 3 trilayers, of which the lowest is held. Its back is bare and relaxed. Its cell has 72 O and 48 Y, and one adsorbate on one side, which is 0.52 per nm².", "search": "The learned potential PET-MAD with D3 and another learned potential proposed poses from 240 starts and 64 further moves. DFT took a few steps in 10 trials, and went on to relax 4. The search was for the whole molecule, and didn't look for its reactions, whose products may lie much lower. Starts were put in contact, so a barrier may lie between the gas and a structure here.", "known_errors": "Against 25 measured energies of small molecules on bare MgO, TiO₂ and ZnO, r²SCAN+rVV10 passed our check. It missed them by 0.12 eV on average (20% of their mean), always binding too strongly, and changes between like cases by 0.08 eV (23%). The other methods' errors in the energies were 9% in rev-vdW-DF2, 17% in RPBE-D3, 24% in HSE06-D3 and 19% in ωB97M-V. In 76 adsorptions of molecules on silicon and, less often, its oxide and nitride, mostly weak ones, the mean differences from our values corrected to CCSD(T) were 8% (0.05 eV) for r²SCAN+rVV10, 10% for rev-vdW-DF2, 12% for ωB97M-V, 15% for RPBE-D3 and 17% for HSE06-D3. In 70 random cases, two searches that were at least as thorough as this one differed by over 0.05 eV in five (by up to 1.2 eV, or about 50%), and in a sixth only one of them found a minimum with the molecule whole. So a lower structure is missed in a few per cent or more. In 25 cases, 1.3 to 2 times the area moved the energy by 0.02 eV on average (1%), and 0.19 at most. In 27 cases on nine crystalline faces, a slab half as thick again moved it by 0.01 eV on average (1%) and 0.08 at most, but on rutile TiO₂(110) the thickness moved it by up to 0.3 eV (12%).", "adsorption_energy_eV": {"r²SCAN+rVV10": -1.8, "rev-vdW-DF2": -1.58, "RPBE-D3": -1.51, "HSE06-D3": -1.92, "ωB97M-V": -1.88}, "agreement": "The 5 functionals agree on the sign. They span 0.41 eV, or 23% of r²SCAN+rVV10's value.", "log10_of_the_desorption_rate_per_s": {"about": "Only an estimate, which takes the binding energy for the barrier. Its prefactor of 1e16 per second is assumed, and could be off by two or three powers of ten. Each 0.1 eV of error in the energy is about another, and r²SCAN+rVV10 mostly binds too strongly, so the true rate is probably higher, and may lie outside the range. A reaction may come first.", "150 °C": {"r²SCAN+rVV10": -5, "range_over_the_functionals": [-7, -2]}, "300 °C": {"r²SCAN+rVV10": 0, "range_over_the_functionals": [-1, 3]}}, "in_r²SCAN+rVV10": {"geometry": {"about": "A bond here is a distance within 0.4 Å of the sum of two covalent radii, or 0.3 Å with H.", "binding": "Its N is bonded to 1 Y of the surface; 1 of its C is bonded to 1 Y of the surface. It donates 1 hydrogen bond.", "bonds_to_the_surface": {"adsorbate N (which had bonds to 1 C and 2 H) to surface Y (which had bonds to 5 O)": {"ang": [2.59], "bond_index_ICOBI": [0.21]}, "adsorbate C (which had bonds to 2 C and 1 H) to surface Y (which had bonds to 5 O)": {"ang": [3.02], "bond_index_ICOBI": [0.06]}}, "hydrogen_bonds_ang": [{"adsorbate N–H···O": 2.08}], "height_of_its_lowest_N_over_the_outermost_O_ang": 1.53, "its_most_changed_bonds_free_and_adsorbed_ang": {"N–H": [[1.007, 1.025], [1.007, 1.01]]}, "largest_move_in_the_slab_but_for_H_ang": {"O": 0.07}, "shortest_distance_to_its_periodic_images_ang": 9.5}, "parts_of_the_energy_eV": {"straining_the_slab": 0.1, "straining_the_adsorbate": 0.04, "joining_the_two_in_those_shapes": -1.94}, "rVV10's_term_within_the_whole_eV": -0.47, "bader_charges_e": {"net_on_the_adsorbate's_atoms": 0.0, "at_its_closest_bonds_before_and_after": {"adsorbate N (which had bonds to 1 C and 2 H)": [-1.15, -1.26], "adsorbate C (which had bonds to 2 C and 1 H)": [-0.02, -0.08], "surface Y (which had bonds to 5 O)": [2.18, 2.19]}}, "dipole_of_the_free_adsorbate_debye": 1.7, "shift_of_the_vacuum_level_on_adsorption_eV": -0.35, "other_relaxed_structures": [{"binding": "3 of its C are each bonded to 1 Y of the surface. It donates 2 hydrogen bonds.", "closest_bonds": ["adsorbate C (which had bonds to 2 C and 1 H) to surface Y (which had bonds to 5 O), 2.91 Å", "adsorbate C (which had bonds to 2 C and 1 H) to surface Y (which had bonds to 5 O), 2.96 Å"], "energy_from_the_same_zero_eV": -1.72}], "structure": {"about": "In Å, from the slab's nearest atom, with z along the outward normal.", "cell_ang": [[14.966, 0.0, 0.0], [-7.483, 12.961, 0.0], [0.0, 0.0, 29.0]], "adsorbate": ["N 1.81 1.61 1.51", "C 1.65 2.97 1.66", "C 2.77 3.82 1.81", "C 2.60 5.19 1.94", "C 1.32 5.76 1.90", "C 0.22 4.92 1.73", "C 0.37 3.54 1.61", "H 0.97 1.02 1.53", "H 2.63 1.18 1.93", "H 3.76 3.39 1.87", "H 3.47 5.83 2.05", "H 1.19 6.82 2.03", "H -0.78 5.34 1.73", "H -0.50 2.91 1.51"], "nearest_atoms_of_the_slab": ["O 0.00 0.00 0.00", "O -2.05 3.09 -0.49", "Y 1.88 0.79 -0.95", "O 4.01 6.52 -0.50", "O 3.83 -0.15 -0.35", "Y -0.31 4.22 -1.26", "O 5.75 3.44 -0.45", "Y 3.82 4.43 -1.05", "O -1.98 5.78 -1.38", "Y -1.64 1.01 -1.10", "O 1.67 5.23 -1.48", "Y 2.18 7.43 -1.30", "O 0.34 2.17 -1.84", "O 3.41 2.29 -1.70", "Y 5.40 1.26 -0.86"]}}, "orbital_levels_from_the_vacuum_eV": {"about": "A thin slab's edges differ from a thick crystal's, and may be those of either face. An empty level within 1.2 eV of the vacuum is left out.", "r²SCAN+rVV10": {"clean_slab_over_the_whole_zone": {"highest_filled": -5.7, "lowest_empty": -2.19}, "free_adsorbate": {"highest_filled": -5.13}, "with_the_adsorbate_on_the_mesh": {"highest_filled": -5.35, "lowest_empty": -2.2, "shares_of_those_on_the_adsorbate": [0.0, 0.89]}}, "HSE06": {"clean_slab_over_the_whole_zone": {"highest_filled": -6.37, "lowest_empty": -1.99}, "free_adsorbate": {"highest_filled": -5.62}, "with_the_adsorbate_on_the_mesh": {"highest_filled": -6.01, "lowest_empty": -1.85, "shares_of_those_on_the_adsorbate": [0.0, 0.89]}}}, "runs_below": "They are those on the slab with its adsorbate, and any that ran out of memory. The references' had like inputs, and are left out with their warnings. The first steps were stopped after six on purpose, which the DFT code can call a failure.", "run_times": ["relaxations with a learned potential, and not DFT (134 atoms): 18 s on one shared H100.", "search for poses with the learned potential PET-MAD-S 1.6.0 and D3 (134 atoms): 2,122 s on 16 vCPUs (AMD EPYC).", "r²SCAN+rVV10 first steps from several poses in the DFT code, 3 runs (134 atoms): 331 to 746 s each on 8 vCPUs (AMD EPYC).", "r²SCAN+rVV10 relaxation, 4 runs (134 atoms): 213 to 656 s each on 8 vCPUs (AMD EPYC).", "r²SCAN+rVV10 single point, 2 runs (134 atoms): 295 to 368 s each on 16 vCPUs (AMD EPYC).", "rev-vdW-DF2 and RPBE single points (134 atoms): 73 s on 8 vCPUs (AMD EPYC).", "HSE06 single point (134 atoms): 20 s on one H100.", "ωB97M-V single point (134 atoms): 44 s on one H100."]}